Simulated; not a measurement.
{"formula": "MgNiGe2O6", "space_group": "C2/c", "property": "electronic permittivity and Born charges", "method": {"name": "HSE06 perturbation theory, with the ions held, on the structure from r²SCAN+U (U = 2.4 eV on Ni), in its magnetic order", "program": "dft", "known_error": "In our tests of HSE06 on 15 magnetic insulators, beside four in which it gave no value or didn't finish, the electronic permittivity was typically 6% from the measured one, and no crystal's mean error was much over 10%, except in two compounds of Eu, whose values were 20 and 51% too high."}, "notes": ["The indices and the reflectance, at normal incidence, hold well below the gap and above the vibrations, and the polarisability is by Clausius and Mossotti's relation. A single permittivity is a mean over directions, and the single index and the reflectance follow from the mean electronic permittivity. The principal indices are listed lowest first, and the birefringence is their spread.", "Tensors have x along a and y in the plane of a and b, and a Born tensor is that of the atom at its site's listed position, with a row for each direction of the field. An element's sites are numbered in the structure's order.", "The structure's stability wasn't tested in HSE06.", "The remaining notes are on the crystal's structure and ground state.", "In our tests on oxides of divalent Mn or Ni, the gap in r²SCAN with a U was mostly too narrow, by up to 1.8 eV.", "r²SCAN+U can choose the wrong magnetic order, or give one to a crystal that really has none."], "caution": "Some of these results are doubtful; see the notes after them.", "values": {"electronic_permittivity": 3.4, "refractive_index": 1.84, "principal_refractive_indices": [1.826, 1.844, 1.864], "birefringence": 0.039, "reflectance_below_the_gap": 0.088, "electronic_polarisability_Å3_per_formula_unit": 11.5, "electronic_permittivity_tensor": [[3.39, 0, 0.07], [0, 3.4, 0], [0.07, 0, 3.42]], "born_charges_e": [{"site": "Mg", "mean": 2.25, "tensor": [[2.27, 0, -0.07], [0, 2.17, 0], [-0.01, 0, 2.3]]}, {"site": "Ni", "mean": 2.17, "tensor": [[2.13, 0, 0.09], [0, 2.37, 0], [0.11, 0, 2.01]]}, {"site": "Ge", "mean": 3.32, "tensor": [[3.27, -0.28, 0.11], [0.07, 3.19, -0.28], [0.08, 0.26, 3.51]]}, {"site": "O1", "mean": -1.86, "tensor": [[-2.25, 0.19, -0.25], [0.09, -1.63, -0.06], [-0.26, -0.08, -1.7]]}, {"site": "O2", "mean": -1.76, "tensor": [[-1.65, 0.49, -0.18], [0.42, -1.96, 0.26], [-0.15, 0.07, -1.67]]}, {"site": "O3", "mean": -1.91, "tensor": [[-1.57, 0.09, 0.32], [0.11, -1.87, 0.5], [0.27, 0.59, -2.3]]}]}, "structure": {"cell": {"a": 9.601, "b": 8.891, "c": 5.153, "beta": 100.7}, "sites": [["Mg", "4e", 0, 0.2328, 0.25], ["Ni", "4e", 0, 0.5913, 0.25], ["Ge", "8f", 0.199, 0.0947, 0.7936], ["O", "8f", 0.1162, 0.4095, 0.1306], ["O", "8f", 0.1173, 0.2439, 0.6186], ["O", "8f", 0.1383, 0.0704, 0.1017]], "relaxed_in": "r²SCAN+U (U = 2.4 eV on Ni)", "starting_structure": "a calculated one from the Materials Project"}, "ground_state": {"method": "r²SCAN+U", "program": "dft", "energy_above_hull_meV_per_atom": 13, "magnetic_order": "antiferromagnetic"}, "notes_on_the_results": {"notes": ["Those differ slightly, which adds to the error of any difference between the runs, and can by itself fail a check.", "The field's k-mesh was a little too coarse. So HSE06's response is corrected by half of the change that PBEsol+U shows from that mesh to a converged one, since HSE06's electronic permittivity changed by about that share in our tests. Uncorrected, the mean electronic permittivity is 3.37."]}, "run_times": {"this_property": ["HSE06 single point (40 atoms, 6 k-points, spin-polarised): 25 s on 16 vCPUs (AMD EPYC).", "HSE06 DFPT permittivity and Born charges with their ground state (40 atoms, 6 k-points, spin-polarised): 44 min on 32 vCPUs (Intel Xeon).", "PBEsol+U single point (40 atoms, 24 k-points, spin-polarised): 37 s on 4 vCPUs (Intel Xeon).", "PBEsol+U single point (40 atoms, 96 k-points, spin-polarised): 29 s on 16 vCPUs (AMD EPYC).", "PBEsol+U single point with band energies, 2 runs (40 atoms, 96 k-points, spin-polarised): 32 s (bands at 5 k-points) and 92 s (bands at 46 k-points) on 16 vCPUs (Intel Xeon).", "PBEsol+U DFPT permittivity and Born charges with their ground state (40 atoms, 6 k-points, spin-polarised): 4.4 min on 16 vCPUs (Intel Xeon).", "PBEsol+U DFPT permittivity and Born charges with their ground state (40 atoms, 45 k-points, further k-points of its own for the field's response, spin-polarised): 3.7 min on 16 vCPUs (Intel Xeon).", "Together these used 27 vCPU-hours."]}}